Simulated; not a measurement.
{"formula": "Tl2SeO4", "space_group": "P2_12_12_1", "property": "band gap under pressure", "method": {"name": "r²SCAN, from cells of slightly less and more volume with the shape and atoms relaxed, at 0 K", "program": "dft", "known_error": "In our tests of r²SCAN on nine mostly stiff crystals without moments, the gap's dE/d ln V was on average 1.0 eV from the measured one and its dE/dP 7 meV per GPa, though a soft crystal's error per GPa can be many times that."}, "notes": ["The slopes leave out spin–orbit coupling, which can change them.", "The remaining notes are on the crystal's structure and ground state.", "The gap in r²SCAN is typically 20 to 30% too narrow, by our tests.", "With spin–orbit coupling a gap in r²SCAN is usually too narrow, so it needn't be nearer the real one than the gap without."], "caution": "The crystal's structure or ground state is in some doubt; see the notes after the results.", "structure": {"cell": {"a": 6.325, "b": 7.905, "c": 10.629}, "sites": [["Tl", "4a", 0.0256, 0.0768, 0.0801], ["Tl", "4a", 0.0262, 0.2431, 0.7148], ["Se", "4a", 0.0095, 0.5461, 0.0843], ["O", "4a", 0.0513, 0.9487, 0.5492], ["O", "4a", 0.0781, 0.7429, 0.0519], ["O", "4a", 0.1976, 0.0378, 0.3207], ["O", "4a", 0.2102, 0.4501, 0.1532]], "relaxed_in": "r²SCAN", "starting_structure": "a calculated one from the Materials Project"}, "values": {"gap_slope_with_pressure_meV_per_GPa": -62.7, "gap_slope_with_log_volume_eV": 1.58, "least_direct_gap_slope_with_log_volume_eV": 1.81, "hydrostatic_bulk_modulus_GPa": 25.2}, "ground_state": {"method": "r²SCAN", "program": "dft", "energy_above_hull_meV_per_atom": 0, "band_gap_eV": 3.85, "band_gap_with_spin_orbit_eV": 3.68, "magnetic_order": "none"}, "notes_on_the_results": {"notes": ["With 2% less and more volume (steps of 0.02 in ln V), and the shape and atoms relaxed, the pressure changes by +0.55 and −0.46 GPa, which is a bulk modulus of 25.2 GPa. Each 1% of volume changes a by 0.33%, b by 0.36% and c by 0.31%.", "The r²SCAN gap changes by −34 meV when squeezed and by +29 meV when stretched, so dE/d ln V is 1.58 eV and dE/dP is −62.7 meV per GPa.", "The least direct gap changes by −39 meV when squeezed and by +34 meV when stretched, so its dE/d ln V is 1.81 eV and its dE/dP is −71.6 meV per GPa.", "The remaining notes are on the crystal's structure and ground state.", "The ground state's band edges weren't searched for again with spin–orbit coupling, so its gap with that may be too wide."]}, "run_times": {"this_property": ["r²SCAN relaxation in a fixed cell, 8 runs (28 atoms, 72 k-points): from 51 s (1 step) to 94 s (5 steps) on 16 vCPUs (Intel Xeon), summing to 9.8 min.", "r²SCAN single point with band energies, 3 runs (28 atoms, 24 k-points, bands at 38 k-points): 19 to 54 s each on 16 vCPUs (Intel Xeon), summing to 1.9 min.", "Together these used 3.1 vCPU-hours."]}}